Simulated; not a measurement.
{"material": "amorphous Mg₀.₇Sc₀.₃O₁.₁₅ on monolayer WSe₂", "family": "amorphous insulators on monolayer channels", "design": {"channel": "WSe2", "host": "Mg", "guest": "Sc", "share": 0.3, "nitrogen": 0}, "what": "one periodic stack of amorphous Mg₀.₇Sc₀.₃O₁.₁₅ and monolayer WSe₂, with two interfaces", "formula": "Mg47Sc20W12H8O81Se24", "method": "A stack is periodic, with one perfect trigonal prismatic sheet of 12 formula units between the two faces of a film of the insulator. The film was melted and quenched alone by the learned potential PET-MAD, with every mass set to 25 u, and four hydrogens on each face, which extra anions balance (two H₂O in an oxide). Restraints kept it within 21 Å, the anions apart, and each hydrogen on an anion near its face. That potential, with D3's dispersion, laid the sheet on the film and set the stack's height. Then r²SCAN+rVV10 relaxed its atoms for up to about eight steps at Γ, and r²SCAN at one other k-point lined up the sheet and the film's middle by the potentials at their atoms. The insulator's edges are medians over 6 cells of the glass alone, which PET-MAD quenched and r²SCAN relaxed. They are from PBE0 with 1/ε∞ of exact exchange, in one snapshot of PET-MAD's zero-point and 300 K vibrations. The sheet is cut from the 2H crystal, as r²SCAN+rVV10 relaxes that. Its edges are the free sheet's in HSE06, each moved as spin–orbit coupling moves r²SCAN's. The code is our DFT code, but for the crystal, the spin–orbit shifts and the glass's ε∞, which are VASP's.", "check_against_measurements": {"summary": "This method failed its check, against 20 barriers for holes by photoemission on MoS₂ and WS₂ of one or more layers. A change of insulator was 1.31 eV off (root mean square), where 0.5 was allowed and predicting no change gives 1.28. The values were 1.0 eV off, and the worst, one each of TiO₂ and ZnO, 2.5 eV. Three changes of channel on silica were 0.95 eV off, against 0.57. Six conduction edges by internal photoemission were from 0.4 eV too low to 1.4 eV too high. These figures are from before hydrogen was tethered to the anions in the melt. The channel's gap, which the barrier for electrons subtracts, is unchecked, as are the density, the permittivity and the bonds.", "properties": {}}, "caveats": ["The barriers rest on the dipoles of the film's faces, which the potential and the assumed amount of hydrogen set, and the standard errors leave that out. The potential feels no long-range field, and nothing keeps a film unpolarised. So a stack's barriers are for the film's middle, between faces whose own can differ by 2 eV. An insulator that is grown on a sheet may meet it quite differently, and its screening of the sheet's gap isn't included.", "A stack has a gap if r²SCAN gives it over 0.3 eV at its one k-point. The others are averaged in, and the mean is unsound if they are the majority.", "By our own rule, a cell is partly crystallised if its cations' strongest Bragg peak is over half a perfect crystal's. Glassy ones have 0.15 to 0.4 of it, and some lie between.", "The hybrid's gaps of these glasses can miss those of real films by about 2 eV either way. Silica's is 9.9 eV against a measured 8.9 (Afanas'ev and Stesmans, 2000).", "The quick quench leaves defects in some films, such as molecules of water, or silicon with under four anions."], "this_stack": {"electron_barrier_ev": 2.185, "hole_barrier_ev": 1.862, "r2scan_gap_at_one_k_point_ev": 2.086}, "mean_of_all_stacks": {"electron_barrier_ev": 2.326, "hole_barrier_ev": 1.719, "percent_with_a_gap": 100.0}, "partly_crystallised": false, "strongest_bragg_peak_of_the_cations": 0.268, "closest_pair_across_without_hydrogen": {"atoms": "Se–O", "angstrom": 2.85}, "hydrogens_on_no_anion": 0, "oxygens_with_two_or_more_hydrogens": 0, "quench_ps": 15.3, "structure_from_learned_potential": {"lattice_angstrom": [[11.424, 0.0, 0.0], [-5.712, 9.894, 0.0], [0.0, 0.0, 25.575]], "sites_fractional": [["W", 0.1619, 0.6547, 0.0673], ["Se", 0.8278, 0.3207, 0.0016], ["Se", 0.8323, 0.3228, 0.1309], ["W", 0.3281, 0.987, 0.069], ["Se", 0.9966, 0.6559, 0.0019], ["Se", 0.9952, 0.6543, 0.1324], ["W", 0.1627, 0.1562, 0.0669], ["Se", 0.8301, 0.8222, 0.0018], ["Se", 0.8281, 0.8215, 0.1319], ["W", 0.3295, 0.4897, 0.0659], ["Se", 0.996, 0.1543, 0.0012], ["Se", 0.996, 0.1565, 0.1311], ["W", 0.4964, 0.8218, 0.0675], ["Se", 0.1628, 0.49, 0.0011], ["Se", 0.1628, 0.4878, 0.1315], ["W", 0.4952, 0.3226, 0.0672], ["Se", 0.1631, 0.9877, 0.0037], ["Se", 0.1608, 0.9888, 0.1327], ["W", 0.6623, 0.656, 0.0664], ["Se", 0.3294, 0.3215, 0.0014], ["Se", 0.3287, 0.3243, 0.1312], ["W", 0.8288, 0.9883, 0.0669], ["Se", 0.4965, 0.6569, 0.0012], ["Se", 0.4954, 0.6543, 0.1318], ["W", 0.6633, 0.1543, 0.0677], ["Se", 0.3295, 0.8228, 0.0036], ["Se", 0.3286, 0.8198, 0.1332], ["W", 0.8302, 0.4892, 0.0665], ["Se", 0.4937, 0.1526, 0.0047], ["Se", 0.4969, 0.1563, 0.1324], ["W", 0.9948, 0.8207, 0.0676], ["Se", 0.6623, 0.4876, 0.0015], ["Se", 0.6629, 0.4897, 0.1312], ["W", 0.9972, 0.3225, 0.0658], ["Se", 0.662, 0.9885, 0.0021], ["Se", 0.6633, 0.9882, 0.1328], ["O", 0.1832, 0.2319, 0.5634], ["Mg", 0.4137, 0.8117, 0.6536], ["Sc", 0.4157, 0.9903, 0.7421], ["O", 0.0049, 0.7242, 0.7949], ["O", 0.2878, 0.795, 0.3461], ["Mg", 0.8837, 0.9055, 0.3046], ["O", 0.9007, 0.78, 0.7066], ["Mg", 0.7035, 0.3669, 0.8735], ["Mg", 0.8496, 0.5168, 0.6864], ["O", 0.5107, 0.5037, 0.5215], ["O", 0.4243, 0.0766, 0.4098], ["O", 0.5775, 0.3955, 0.8331], ["O", 0.0849, 0.3825, 0.3716], ["O", 0.7495, 0.9581, 0.5014], ["O", 0.7046, 0.8986, 0.3012], ["O", 0.1806, 0.0996, 0.4343], ["O", 0.3213, 0.5618, 0.8044], ["O", 0.0538, 0.6049, 0.6971], ["Mg", 0.8964, 0.3455, 0.3814], ["Mg", 0.0658, 0.0883, 0.8421], ["Mg", 0.09, 0.3364, 0.5656], ["O", 0.9051, 0.9537, 0.7984], ["Mg", 0.0839, 0.757, 0.3162], ["Mg", 0.0531, 0.9317, 0.3859], ["O", 0.2948, 0.3883, 0.4306], ["O", 0.5039, 0.9731, 0.288], ["O", 0.3528, 0.8809, 0.4841], ["Mg", 0.9046, 0.4589, 0.524], ["Mg", 0.9999, 0.7557, 0.4908], ["O", 0.2721, 0.6825, 0.6039], ["Mg", 0.3964, 0.5524, 0.4769], ["O", 0.0399, 0.0249, 0.6441], ["Mg", 0.1893, 0.5629, 0.3336], ["O", 0.723, 0.4372, 0.5182], ["Mg", 0.8224, 0.8431, 0.5211], ["O", 0.2586, 0.6229, 0.4418], ["Mg", 0.1848, 0.116, 0.2832], ["O", 0.3687, 0.9625, 0.6651], ["Mg", 0.5029, 0.1559, 0.6463], ["O", 0.4312, 0.4947, 0.617], ["Mg", 0.2501, 0.7749, 0.42], ["O", 0.782, 0.9321, 0.7051], ["Mg", 0.4651, 0.3257, 0.2901], ["Sc", 0.3075, 0.1877, 0.7451], ["O", 0.5215, 0.2041, 0.319], ["O", 0.019, 0.9214, 0.5297], ["O", 0.4235, 0.4024, 0.736], ["O", 0.6275, 0.1113, 0.5062], ["Sc", 0.1239, 0.2254, 0.3859], ["O", 0.5843, 0.8459, 0.6191], ["Sc", 0.1948, 0.3581, 0.8012], ["Sc", 0.8302, 0.1804, 0.4829], ["Mg", 0.2066, 0.6076, 0.742], ["O", 0.9041, 0.2881, 0.5516], ["O", 0.542, 0.3156, 0.5995], ["O", 0.8857, 0.4305, 0.8607], ["Mg", 0.9272, 0.297, 0.8371], ["Mg", 0.093, 0.1106, 0.5032], ["O", 0.733, 0.1728, 0.4099], ["Sc", 0.4371, 0.499, 0.3652], ["O", 0.2854, 0.275, 0.3345], ["O", 0.2668, 0.7915, 0.8758], ["Mg", 0.812, 0.2798, 0.616], ["O", 0.7125, 0.3476, 0.2413], ["O", 0.5689, 0.8323, 0.8282], ["O", 0.5857, 0.9907, 0.7316], ["Mg", 0.5424, 0.0147, 0.443], ["O", 0.7939, 0.436, 0.3566], ["Mg", 0.5819, 0.2416, 0.5337], ["O", 0.1185, 0.369, 0.6419], ["O", 0.3785, 0.6115, 0.3261], ["O", 0.6579, 0.6539, 0.7591], ["Sc", 0.9855, 0.0004, 0.7189], ["O", 0.4842, 0.7363, 0.5164], ["Mg", 0.2135, 0.9987, 0.6531], ["O", 0.3567, 0.0562, 0.8045], ["O", 0.5529, 0.38, 0.4169], ["Sc", 0.0791, 0.6427, 0.6148], ["Sc", 0.7225, 0.728, 0.6804], ["Sc", 0.1896, 0.8738, 0.824], ["O", 0.0571, 0.4256, 0.7726], ["Mg", 0.4581, 0.5905, 0.7526], ["Sc", 0.3876, 0.3338, 0.5617], ["Mg", 0.367, 0.2634, 0.4367], ["Sc", 0.7261, 0.9733, 0.7796], ["O", 0.2211, 0.4876, 0.525], ["O", 0.3693, 0.6497, 0.6998], ["Mg", 0.6384, 0.1644, 0.2735], ["Mg", 0.7582, 0.5836, 0.342], ["O", 0.7788, 0.1546, 0.8001], ["Mg", 0.9498, 0.5271, 0.7957], ["Mg", 0.711, 0.226, 0.7438], ["Sc", 0.2829, 0.0072, 0.4695], ["O", 0.552, 0.6259, 0.4243], ["Sc", 0.3716, 0.0064, 0.3327], ["Mg", 0.8531, 0.7613, 0.7847], ["O", 0.7613, 0.7298, 0.5921], ["Mg", 0.4819, 0.39, 0.6633], ["O", 0.0461, 0.5766, 0.2979], ["Mg", 0.6119, 0.8066, 0.453], ["O", 0.9146, 0.7653, 0.3355], ["O", 0.8268, 0.2238, 0.6859], ["Sc", 0.2819, 0.692, 0.5225], ["Mg", 0.6937, 0.0194, 0.6654], ["Mg", 0.6125, 0.9674, 0.5557], ["O", 0.0076, 0.0152, 0.2494], ["O", 0.1221, 0.8375, 0.4318], ["Mg", 0.0743, 0.7802, 0.7174], ["O", 0.2632, 0.2248, 0.8179], ["Mg", 0.7711, 0.0624, 0.3546], ["O", 0.9352, 0.396, 0.4566], ["O", 0.321, 0.1991, 0.6582], ["O", 0.8159, 0.7112, 0.4714], ["O", 0.633, 0.1139, 0.6115], ["O", 0.342, 0.2009, 0.2382], ["O", 0.0614, 0.2529, 0.8544], ["Mg", 0.2925, 0.5343, 0.6385], ["Mg", 0.5512, 0.6728, 0.5772], ["O", 0.8117, 0.2254, 0.3101], ["O", 0.9607, 0.0446, 0.3615], ["O", 0.3909, 0.1933, 0.5076], ["O", 0.5236, 0.2143, 0.724], ["O", 0.1137, 0.2117, 0.7304], ["O", 0.0212, 0.211, 0.4639], ["Sc", 0.6149, 0.4453, 0.7607], ["Sc", 0.4843, 0.8133, 0.3292], ["Sc", 0.6256, 0.2738, 0.384], ["O", 0.5805, 0.9006, 0.3956], ["Mg", 0.8732, 0.4166, 0.2864], ["O", 0.28, 0.7967, 0.7717], ["Mg", 0.9662, 0.8621, 0.6041], ["Mg", 0.4188, 0.2152, 0.8499], ["O", 0.1166, 0.9644, 0.8756], ["O", 0.1655, 0.9808, 0.7318], ["Mg", 0.3689, 0.7416, 0.8284], ["O", 0.5504, 0.1966, 0.8937], ["O", 0.7847, 0.4297, 0.753], ["O", 0.064, 0.6479, 0.532], ["O", 0.1815, 0.9636, 0.3212], ["O", 0.0907, 0.8119, 0.6323], ["O", 0.6796, 0.5259, 0.6715], ["Mg", 0.1604, 0.2178, 0.6436], ["O", 0.8709, 0.4814, 0.6122], ["Mg", 0.0121, 0.313, 0.7078], ["Sc", 0.1235, 0.4269, 0.4525], ["O", 0.5756, 0.5065, 0.3166], ["Sc", 0.6519, 0.532, 0.4693], ["Mg", 0.7111, 0.507, 0.5913], ["H", 0.7081, 0.3828, 0.2078], ["H", 0.985, 0.0518, 0.2199], ["H", 0.364, 0.1621, 0.2094], ["H", 0.696, 0.9277, 0.2668], ["H", 0.5443, 0.1125, 0.9025], ["H", 0.1078, 0.9462, 0.9126], ["H", 0.5983, 0.7866, 0.8519], ["H", 0.2637, 0.7895, 0.9133]]}, "structure_after_r2scan": {"lattice_angstrom": [[11.424, 0.0, 0.0], [-5.712, 9.894, 0.0], [0.0, 0.0, 25.575]], "sites_fractional": [["W", 0.1614, 0.5966, 0.0597], ["Se", 0.8269, 0.2628, 0.9931], ["Se", 0.8324, 0.2657, 0.1243], ["W", 0.3284, 0.9291, 0.062], ["Se", 0.9963, 0.5981, 0.9937], ["Se", 0.9947, 0.5961, 0.1251], ["W", 0.1627, 0.0978, 0.0583], ["Se", 0.8309, 0.7652, 0.9936], ["Se", 0.8279, 0.764, 0.1246], ["W", 0.329, 0.4317, 0.0573], ["Se", 0.9956, 0.0967, 0.9927], ["Se", 0.9967, 0.0997, 0.123], ["W", 0.4967, 0.7644, 0.0601], ["Se", 0.1618, 0.4326, 0.9923], ["Se", 0.1625, 0.4292, 0.1236], ["W", 0.4948, 0.2633, 0.0584], ["Se", 0.1642, 0.9285, 0.9956], ["Se", 0.1605, 0.9319, 0.1256], ["W", 0.6626, 0.599, 0.0584], ["Se", 0.3295, 0.2634, 0.9921], ["Se", 0.3286, 0.2663, 0.1225], ["W", 0.8295, 0.9311, 0.0589], ["Se", 0.4968, 0.6003, 0.993], ["Se", 0.495, 0.5955, 0.1241], ["W", 0.6636, 0.0978, 0.0603], ["Se", 0.3298, 0.7645, 0.9961], ["Se", 0.3286, 0.7613, 0.1261], ["W", 0.8301, 0.4306, 0.0588], ["Se", 0.4932, 0.0918, 0.9966], ["Se", 0.4968, 0.0997, 0.1259], ["W", 0.9951, 0.7632, 0.06], ["Se", 0.6629, 0.4309, 0.9937], ["Se", 0.6618, 0.4317, 0.1227], ["W", 0.9958, 0.2648, 0.0576], ["Se", 0.6622, 0.9316, 0.9944], ["Se", 0.6642, 0.931, 0.1254], ["O", 0.184, 0.2455, 0.5655], ["Mg", 0.4114, 0.8262, 0.6551], ["Sc", 0.417, 0.0099, 0.7441], ["O", 0.0019, 0.741, 0.7968], ["O", 0.2924, 0.8088, 0.3479], ["Mg", 0.8833, 0.9125, 0.3067], ["O", 0.8992, 0.8004, 0.7091], ["Mg", 0.7012, 0.3783, 0.8711], ["Mg", 0.8479, 0.5223, 0.6893], ["O", 0.5112, 0.5157, 0.5232], ["O", 0.4274, 0.0912, 0.4099], ["O", 0.5744, 0.4129, 0.8348], ["O", 0.0867, 0.393, 0.3734], ["O", 0.7497, 0.9707, 0.5029], ["O", 0.7045, 0.9054, 0.3035], ["O", 0.1834, 0.1124, 0.436], ["O", 0.3216, 0.5821, 0.8077], ["O", 0.052, 0.6189, 0.6996], ["Mg", 0.8974, 0.3543, 0.3828], ["Mg", 0.0622, 0.1077, 0.8447], ["Mg", 0.0922, 0.3514, 0.5677], ["O", 0.902, 0.9717, 0.8012], ["Mg", 0.0868, 0.7664, 0.3178], ["Mg", 0.056, 0.9425, 0.3876], ["O", 0.2973, 0.4002, 0.4317], ["O", 0.5078, 0.9835, 0.2892], ["O", 0.3556, 0.8943, 0.4854], ["Mg", 0.9055, 0.4723, 0.5253], ["Mg", 0.0022, 0.77, 0.493], ["O", 0.2708, 0.6961, 0.6057], ["Mg", 0.397, 0.5648, 0.4785], ["O", 0.0381, 0.0403, 0.6467], ["Mg", 0.1927, 0.5725, 0.3361], ["O", 0.723, 0.4494, 0.5205], ["Mg", 0.8232, 0.8558, 0.5226], ["O", 0.2589, 0.6344, 0.4429], ["Mg", 0.181, 0.122, 0.2847], ["O", 0.369, 0.9791, 0.6673], ["Mg", 0.5041, 0.1721, 0.6486], ["O", 0.4311, 0.5094, 0.6191], ["Mg", 0.2528, 0.7877, 0.4215], ["O", 0.7789, 0.9483, 0.7081], ["Mg", 0.4555, 0.3304, 0.2933], ["Sc", 0.3045, 0.2053, 0.7479], ["O", 0.5268, 0.2167, 0.3176], ["O", 0.0197, 0.9352, 0.532], ["O", 0.4219, 0.4193, 0.7385], ["O", 0.6291, 0.1253, 0.5077], ["Sc", 0.1246, 0.2353, 0.3878], ["O", 0.5834, 0.8603, 0.6216], ["Sc", 0.195, 0.3782, 0.8053], ["Sc", 0.8304, 0.193, 0.4848], ["Mg", 0.2064, 0.6261, 0.7447], ["O", 0.9061, 0.3014, 0.5534], ["O", 0.5418, 0.3307, 0.6019], ["O", 0.887, 0.4502, 0.8652], ["Mg", 0.9276, 0.3159, 0.8413], ["Mg", 0.0949, 0.1238, 0.5051], ["O", 0.7327, 0.1843, 0.4114], ["Sc", 0.4416, 0.5111, 0.3676], ["O", 0.2838, 0.2823, 0.3355], ["O", 0.2638, 0.8147, 0.8761], ["Mg", 0.8142, 0.2938, 0.6176], ["O", 0.7397, 0.3421, 0.2338], ["O", 0.5685, 0.8494, 0.8309], ["O", 0.5894, 0.015, 0.7348], ["Mg", 0.5454, 0.0296, 0.4441], ["O", 0.7961, 0.4443, 0.3555], ["Mg", 0.5832, 0.2544, 0.5364], ["O", 0.1183, 0.3848, 0.6441], ["O", 0.3814, 0.6219, 0.3285], ["O", 0.6563, 0.6711, 0.7613], ["Sc", 0.9823, 0.0169, 0.7214], ["O", 0.484, 0.7484, 0.5182], ["Mg", 0.2126, 0.014, 0.6565], ["O", 0.3571, 0.0783, 0.8058], ["O", 0.5556, 0.3932, 0.4175], ["Sc", 0.0782, 0.6569, 0.6168], ["Sc", 0.7209, 0.7441, 0.6827], ["Sc", 0.1878, 0.8969, 0.8226], ["O", 0.0577, 0.4432, 0.7759], ["Mg", 0.4563, 0.607, 0.7553], ["Sc", 0.3882, 0.3472, 0.564], ["Mg", 0.3702, 0.2765, 0.4387], ["Sc", 0.726, 0.9917, 0.7831], ["O", 0.2226, 0.5004, 0.5263], ["O", 0.3678, 0.6654, 0.7022], ["Mg", 0.6463, 0.1732, 0.2753], ["Mg", 0.7601, 0.5913, 0.3418], ["O", 0.7776, 0.1732, 0.8049], ["Mg", 0.9505, 0.5455, 0.7995], ["Mg", 0.71, 0.2404, 0.7469], ["Sc", 0.2869, 0.0211, 0.4706], ["O", 0.5541, 0.6386, 0.4261], ["Sc", 0.3749, 0.0184, 0.3328], ["Mg", 0.8512, 0.7794, 0.787], ["O", 0.7611, 0.7436, 0.5945], ["Mg", 0.4814, 0.4049, 0.6659], ["O", 0.0526, 0.5875, 0.2989], ["Mg", 0.6109, 0.8188, 0.4549], ["O", 0.9164, 0.773, 0.3365], ["O", 0.8277, 0.2436, 0.6887], ["Sc", 0.2816, 0.7046, 0.5242], ["Mg", 0.6923, 0.0357, 0.668], ["Mg", 0.6122, 0.9808, 0.5575], ["O", 0.0047, 0.0207, 0.2503], ["O", 0.1248, 0.8502, 0.4338], ["Mg", 0.0677, 0.7933, 0.7187], ["O", 0.2599, 0.2417, 0.8209], ["Mg", 0.7723, 0.0704, 0.3571], ["O", 0.9358, 0.4074, 0.458], ["O", 0.3193, 0.2146, 0.6612], ["O", 0.8175, 0.7238, 0.4735], ["O", 0.6336, 0.1299, 0.6131], ["O", 0.3395, 0.2052, 0.2395], ["O", 0.0625, 0.2737, 0.8595], ["Mg", 0.293, 0.5493, 0.641], ["Mg", 0.5508, 0.6861, 0.579], ["O", 0.8181, 0.2326, 0.3125], ["O", 0.9631, 0.0527, 0.363], ["O", 0.393, 0.2065, 0.5093], ["O", 0.5242, 0.2338, 0.7257], ["O", 0.1123, 0.2276, 0.7337], ["O", 0.0219, 0.2222, 0.465], ["Sc", 0.6141, 0.462, 0.7622], ["Sc", 0.4856, 0.8236, 0.331], ["Sc", 0.6265, 0.285, 0.3841], ["O", 0.5817, 0.913, 0.3974], ["Mg", 0.8829, 0.4233, 0.2866], ["O", 0.281, 0.8167, 0.7733], ["Mg", 0.9663, 0.8778, 0.6065], ["Mg", 0.4157, 0.2344, 0.8526], ["O", 0.1139, 0.9837, 0.8765], ["O", 0.1631, 0.9944, 0.7354], ["Mg", 0.3685, 0.7622, 0.8315], ["O", 0.5475, 0.2129, 0.8956], ["O", 0.784, 0.4445, 0.7576], ["O", 0.0653, 0.6615, 0.5341], ["O", 0.183, 0.9728, 0.3223], ["O", 0.0897, 0.8265, 0.6353], ["O", 0.6807, 0.5406, 0.6749], ["Mg", 0.1592, 0.2327, 0.6459], ["O", 0.8715, 0.4949, 0.6143], ["Mg", 0.0135, 0.3313, 0.7107], ["Sc", 0.1242, 0.4379, 0.4539], ["O", 0.576, 0.5126, 0.317], ["Sc", 0.6531, 0.5443, 0.471], ["Mg", 0.7119, 0.5211, 0.594], ["H", 0.7044, 0.3846, 0.2116], ["H", 0.9786, 0.0608, 0.2232], ["H", 0.3627, 0.1617, 0.2128], ["H", 0.6944, 0.9352, 0.2694], ["H", 0.542, 0.1267, 0.898], ["H", 0.0624, 0.926, 0.905], ["H", 0.5928, 0.7905, 0.849], ["H", 0.2524, 0.8107, 0.9133]]}, "definitions": "The barrier for holes is the channel's valence edge less the insulator's, and that for electrons is the insulator's conduction edge less the channel's. By our own rule, the glass's valence edge passes over one filled level for every 20 anions, which in oxides usually puts it 0.2 to 0.7 eV under the highest, and with nitrogen can put it further. Its conduction edge passes over up to as many empty levels that are spread over fewer than ten atoms.", "run_times": ["r²SCAN and HSE06 on the channel in our DFT code, 2 runs (3 to 12 atoms): 24 to 45 s each on 16 vCPUs (AMD EPYC, Intel Xeon).", "melt, quench and vibrations of the glass with PET-MAD, 6 runs (129 atoms): 1,053 to 1,224 s each on 4 vCPUs (Intel Xeon).", "r²SCAN relaxation of the glass in our DFT code, 6 runs (129 atoms): 95 to 346 s each on 16 vCPUs (AMD EPYC, Intel Xeon).", "levels of the glass in our DFT code, once with HSE06 and twice with dielectric-dependent PBE0, 6 runs (129 atoms): 349 to 527 s each on 16 vCPUs (AMD EPYC).", "melt and quench of the film with PET-MAD, 16 runs (156 atoms): 1,357 to 3,594 s each on 4 vCPUs (AMD EPYC, Intel Xeon).", "relaxation of the sheet on the film with PET-MAD and D3, 16 runs (192 atoms): 542 to 952 s each on 4 vCPUs (AMD EPYC).", "r²SCAN+rVV10 relaxation of the stack in our DFT code, 16 runs (192 atoms): 79 to 324 s each on 16 vCPUs (AMD EPYC, Intel Xeon)."]}